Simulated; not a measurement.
{"material": "Pnnm CuSe₂(010) on P6₃/mmc Ti₂InN(0001)", "family": "joints between two conductors", "design": {"substrate": "Ti2InN", "film": "CuSe2", "fit": 1}, "method": "One abrupt interface between two stoichiometric slabs in vacuum, at 0 K, with the film strained to the substrate. Indices are on the axes of each space group's standard setting. Each crystal was relaxed beforehand in r²SCAN+rVV10 in VASP. The learned potential PET-MAD ranked its faces and endings, and with D3 chose the arrangement, and but for magnetic metals and some other magnets set the film's thinning and inner displacements and each slab's far face, which DFT holds as they are. r²SCAN+rVV10 in our DFT code (PAW, 480 eV, dipole correction) relaxed up to 6 Å on each side of the interface, and the same atoms of each slab alone, for up to three pairs of endings. The values are those of the pair with the highest work of separation less the cost of its two cuts, which is the potential's less what the bare slabs gain in DFT.", "check_against_measurements": {"summary": "The works were compared with published values for 30 pairs. The 6 pairs of solid elements, whose values rest on estimated surface energies, were 0.27 J/m² off (root mean square), but the 24 of a metal on a carbide, nitride or boride, mostly measured as liquid drops and then raised by 28% (the median by which the solid metals' calculated surface energies exceed their liquids' measured surface tensions), were 1.3 J/m² too high on average, and their differences hardly beat predicting none (1.15 against 1.26 J/m²). The work functions of 41 faces, nearly all of elements, were 0.31 eV off, and 0.11 eV too low on average. Works between other compounds, and the distance, are unchecked. About a fifth of the library was added after this comparison: most of its magnets, ordered alloys and semimetals, every crystal of over 24 atoms, and those with Pr, Nd or a noble gas.", "properties": {"work of separation": {"bar": "missed, with an error in a change of 1.18 J/m², against a bar of 0.45 and 1.44 for predicting no change", "least_change_taken_as_resolved": "1.45 J/m²"}, "contact potential": {"bar": "missed, with an error in a change of 0.41 eV, against a bar of 0.30 and 0.82 for predicting no change", "least_change_taken_as_resolved": "0.45 eV"}}}, "warnings": ["Nothing tests how far the two crystals would react in time, or whether this interface could be grown. Other faces, endings or oxygen contents can give very different values."], "caution": "Some of these results are doubtful; see the notes after them.", "substrate": {"formula": "Ti2InN", "space_group": "P6_3/mmc", "lattice_lengths_A": [3.065, 3.065, 13.999], "face": "(0001)", "cells_in_the_ending": 1, "outer_planes_before_relaxing": "Ti, N at 1.1 Å, Ti at 2.2 Å", "on_the_relaxed_bare_face": "each element's outermost atom lies at a depth of 0.0 Å for Ti, 1.1 Å for N and 4.6 Å for In", "bare_work_function_eV": 4.87}, "film": {"formula": "CuSe2", "space_group": "Pnnm", "lattice_lengths_A": [5.006, 6.195, 3.737], "face": "(010)", "cells_in_the_ending": 1, "outer_planes_before_relaxing": "Se, Cu at 0.7 Å, Se at 1.4 Å", "on_the_relaxed_bare_face": "each element's outermost atom lies at a depth of 0.0 Å for Se and 0.9 Å for Cu", "note": "The lattice lengths are the unstrained crystal's, and the bare levels the strained film's.", "bare_work_function_eV": 5.29}, "fit": "5 cells of CuSe₂(010) on 12 of Ti₂InN(0001), with [102] along [11-20], in 97.6 Å² and 156 atoms; the film is strained by +4.8% and −0.4% in the plane and −2.6% along its normal", "values": {"work_of_separation_J_per_m2": 4.11, "shortest_distance_across_A": 2.44, "contact_potential_eV": 0.41}, "standard_errors": {}, "definitions": {"work_of_separation_J_per_m2": "The energy to part the interface into two relaxed slabs, with the film still strained.", "shortest_distance_across_A": "The shortest distance between an atom of the substrate and one of the film.", "contact_potential_eV": "The film's work function less the substrate's, on the bare faces that join."}, "search": ["the learned potential PET-MAD, with D3's dispersion, relaxed 32 placings of 2 pairs of endings, and has a work of separation of 4.54 J/m² for this one", "Ti₂InN ends, before relaxing and in one cell of its face, in Ti, N at 1.1 Å, Ti at 2.2 Å", "CuSe₂ ends, before relaxing and in one cell of its face, in Se, Cu at 0.7 Å, Se at 1.4 Å"], "other_endings": [], "bonding": "shortest distance across 2.44 Å (Se–Ti, the film's atom first); contacts within 1.17 times their covalent radii and 0.7 Å of both atoms' shortest: Se–Ti 24.6 per nm² at 2.44–3.04 Å, Cu–Ti 5.1 per nm² at 2.76–3.05 Å", "structure": {"cell_A": [[-9.195, 0.0, 0.0], [3.065, -10.617, 0.0], [0.0, 0.0, 38.4]], "symbols": "In Ti N Ti In Ti N Ti In Ti N Ti In Ti N Ti In Ti N Ti In Ti N Ti In Ti N Ti In Ti N Ti In Ti N Ti In Ti N Ti In Ti N Ti In Ti N Ti In Ti N Ti In Ti N Ti In Ti N Ti In Ti N Ti In Ti N Ti In Ti N Ti In Ti N Ti In Ti N Ti In Ti N Ti In Ti N Ti In Ti N Ti In Ti N Ti Se Cu Se Se Cu Se Se Cu Se Se Cu Se Se Cu Se Se Cu Se Se Cu Se Se Cu Se Se Cu Se Se Cu Se Se Cu Se Se Cu Se Se Cu Se Se Cu Se Se Cu Se Se Cu Se Se Cu Se Se Cu Se Se Cu Se Se Cu Se", "substrate_atoms": 96, "positions_from_the_learned_potential_A": [[-4.61, -6.21, 7.02], [-3.07, -7.08, 9.48], [-4.6, -7.97, 10.58], [-4.6, -6.2, 11.69], [-3.06, -7.08, 14.04], [-4.61, -6.21, 16.39], [-4.58, -7.97, 17.5], [-3.05, -7.04, 18.56], [-6.14, -3.55, 7.02], [-4.6, -4.43, 9.48], [-6.13, -5.31, 10.58], [-6.13, -3.54, 11.69], [-4.6, -4.42, 14.04], [-6.15, -3.53, 16.41], [-6.11, -5.29, 17.52], [-4.56, -4.41, 18.57], [-7.67, -0.9, 7.02], [-6.13, -1.77, 9.48], [-7.67, -2.66, 10.58], [-7.67, -0.89, 11.69], [-6.13, -1.77, 14.04], [-7.7, -0.9, 16.42], [-7.66, -2.63, 17.55], [-6.1, -1.74, 18.65], [-1.54, -6.21, 7.02], [-0.0, -7.08, 9.48], [-1.54, -7.97, 10.58], [-1.54, -6.2, 11.69], [0.0, -7.08, 14.04], [-1.5, -6.2, 16.38], [-1.54, -7.97, 17.46], [0.04, -7.09, 18.57], [-3.07, -3.55, 7.02], [-1.54, -4.43, 9.48], [-3.07, -5.31, 10.58], [-3.07, -3.54, 11.69], [-1.53, -4.42, 14.04], [-3.06, -3.54, 16.38], [-3.06, -5.33, 17.4], [-1.55, -4.43, 18.58], [-4.61, -0.9, 7.02], [-3.07, -1.77, 9.48], [-4.6, -2.66, 10.58], [-4.6, -0.89, 11.69], [-3.06, -1.77, 14.04], [-4.6, -0.89, 16.37], [-4.62, -2.66, 17.46], [-3.1, -1.74, 18.53], [-3.07, -8.86, 7.02], [-1.54, -9.74, 9.48], [-6.13, -0.0, 10.58], [-3.07, -8.85, 11.69], [-1.53, -9.73, 14.04], [-3.07, -8.85, 16.38], [-6.15, -0.02, 17.41], [-1.58, -9.76, 18.59], [1.52, -6.21, 7.02], [-6.13, -7.08, 9.48], [1.53, -7.97, 10.58], [1.53, -6.2, 11.69], [-6.13, -7.08, 14.04], [1.55, -6.18, 16.4], [1.54, -7.97, 17.51], [-6.15, -7.1, 18.6], [-0.01, -3.55, 7.02], [-7.67, -4.43, 9.48], [-0.0, -5.31, 10.58], [-0.0, -3.54, 11.69], [-7.66, -4.42, 14.04], [0.01, -3.52, 16.41], [0.02, -5.28, 17.5], [-7.66, -4.41, 18.66], [-1.54, -0.9, 7.02], [-0.0, -1.77, 9.48], [-1.54, -2.66, 10.58], [-1.54, -0.89, 11.69], [0.0, -1.77, 14.04], [-1.52, -0.87, 16.41], [-1.54, -2.65, 17.5], [-0.09, -1.8, 18.65], [-0.01, -8.86, 7.02], [1.53, -9.74, 9.48], [-3.07, -0.0, 10.58], [-0.0, -8.85, 11.69], [1.53, -9.73, 14.04], [0.01, -8.85, 16.4], [-0.01, -10.6, 17.5], [1.5, -9.74, 18.7], [-6.14, -8.86, 7.02], [-4.6, -9.74, 9.48], [-0.0, -0.0, 10.58], [-6.13, -8.85, 11.69], [-4.6, -9.73, 14.04], [-6.14, -8.86, 16.42], [3.05, -10.61, 17.56], [-4.58, -9.74, 18.59], [-3.71, -8.4, 31.38], [-7.48, -0.0, 30.47], [-4.9, -0.39, 30.14], [-4.98, -9.85, 28.25], [-4.42, -1.07, 27.65], [-6.92, -0.78, 26.91], [-3.77, -8.26, 25.23], [-4.64, -10.41, 24.84], [-4.68, -0.66, 23.35], [-5.73, -8.71, 20.56], [-4.25, -1.36, 21.07], [-3.14, -10.57, 20.53], [-6.78, -4.15, 31.38], [1.72, -6.37, 30.47], [-4.9, -6.76, 30.14], [1.15, -5.6, 28.25], [-4.42, -7.44, 27.65], [-6.92, -7.15, 26.91], [-7.12, -3.4, 24.61], [1.95, -6.8, 24.56], [-4.89, -6.62, 23.8], [-7.42, -5.07, 22.96], [-4.03, -7.23, 21.64], [1.56, -6.2, 20.35], [2.42, -10.52, 31.38], [-1.35, -2.13, 30.47], [-7.96, -2.51, 30.14], [-1.92, -1.35, 28.25], [-7.49, -3.19, 27.65], [-0.79, -2.9, 26.91], [2.13, -10.35, 25.3], [-1.28, -2.07, 24.63], [-8.22, -1.64, 23.4], [-1.86, -1.0, 20.56], [-7.63, -1.89, 21.06], [-0.09, -3.57, 20.44], [-0.65, -6.28, 31.38], [-1.35, -8.5, 30.47], [1.23, -8.88, 30.14], [-1.92, -7.72, 28.25], [1.71, -9.56, 27.65], [-0.79, -9.28, 26.91], [-0.8, -5.84, 25.38], [-1.45, -8.76, 24.62], [1.0, -8.87, 23.83], [-1.89, -7.8, 22.5], [1.48, -9.49, 21.65], [-0.41, -8.65, 20.41], [-3.71, -2.03, 31.38], [-4.41, -4.25, 30.47], [-1.83, -4.63, 30.14], [-4.98, -3.48, 28.25], [-1.36, -5.31, 27.65], [-3.86, -5.03, 26.91], [-3.77, -2.04, 24.96], [-4.07, -4.46, 24.6], [-1.77, -4.32, 23.82], [-5.65, -3.35, 20.57], [-0.38, -6.04, 22.87], [-3.05, -5.38, 20.45]], "relaxed_positions_A": [[-4.61, -6.21, 7.02], [-3.07, -7.08, 9.48], [-4.6, -7.97, 10.58], [-4.6, -6.2, 11.69], [-3.06, -7.08, 14.04], [-4.63, -6.21, 16.4], [-4.6, -7.96, 17.51], [-3.06, -7.06, 18.59], [-6.14, -3.55, 7.02], [-4.6, -4.43, 9.48], [-6.13, -5.31, 10.58], [-6.13, -3.54, 11.69], [-4.6, -4.42, 14.04], [-6.16, -3.53, 16.44], [-6.12, -5.29, 17.54], [-4.57, -4.44, 18.6], [-7.67, -0.9, 7.02], [-6.13, -1.77, 9.48], [-7.67, -2.66, 10.58], [-7.67, -0.89, 11.69], [-6.13, -1.77, 14.04], [-7.71, -0.89, 16.44], [-7.67, -2.63, 17.58], [-6.11, -1.73, 18.68], [-1.54, -6.21, 7.02], [-0.0, -7.08, 9.48], [-1.54, -7.97, 10.58], [-1.54, -6.2, 11.69], [0.0, -7.08, 14.04], [-1.49, -6.2, 16.41], [-1.54, -7.98, 17.49], [0.03, -7.09, 18.63], [-3.07, -3.55, 7.02], [-1.54, -4.43, 9.48], [-3.07, -5.31, 10.58], [-3.07, -3.54, 11.69], [-1.53, -4.42, 14.04], [-3.05, -3.54, 16.41], [-3.06, -5.35, 17.41], [-1.54, -4.44, 18.6], [-4.61, -0.9, 7.02], [-3.07, -1.77, 9.48], [-4.6, -2.66, 10.58], [-4.6, -0.89, 11.69], [-3.06, -1.77, 14.04], [-4.6, -0.9, 16.4], [-4.62, -2.67, 17.49], [-3.11, -1.76, 18.59], [-3.07, -8.86, 7.02], [-1.54, -9.74, 9.48], [-6.13, -0.0, 10.58], [-3.07, -8.85, 11.69], [-1.53, -9.73, 14.04], [-3.07, -8.84, 16.41], [-6.15, -0.01, 17.44], [-1.59, -9.77, 18.61], [1.52, -6.21, 7.02], [-6.13, -7.08, 9.48], [1.53, -7.97, 10.58], [1.53, -6.2, 11.69], [-6.13, -7.08, 14.04], [1.54, -6.17, 16.42], [1.53, -7.96, 17.56], [-6.16, -7.08, 18.65], [-0.01, -3.55, 7.02], [-7.67, -4.43, 9.48], [-0.0, -5.31, 10.58], [-0.0, -3.54, 11.69], [-7.66, -4.42, 14.04], [0.02, -3.52, 16.43], [0.01, -5.29, 17.53], [-7.66, -4.42, 18.72], [-1.54, -0.9, 7.02], [-0.0, -1.77, 9.48], [-1.54, -2.66, 10.58], [-1.54, -0.89, 11.69], [0.0, -1.77, 14.04], [-1.53, -0.87, 16.43], [-1.54, -2.65, 17.54], [-0.08, -1.8, 18.69], [-0.01, -8.86, 7.02], [1.53, -9.74, 9.48], [-3.07, -0.0, 10.58], [-0.0, -8.85, 11.69], [1.53, -9.73, 14.04], [0.02, -8.86, 16.42], [-0.02, -10.63, 17.54], [1.49, -9.76, 18.76], [-6.14, -8.86, 7.02], [-4.6, -9.74, 9.48], [-0.0, -0.0, 10.58], [-6.13, -8.85, 11.69], [-4.6, -9.73, 14.04], [-6.15, -8.85, 16.44], [3.05, -10.61, 17.57], [-4.6, -9.71, 18.63], [-3.7, -8.38, 31.47], [-7.46, 0.02, 30.56], [-4.88, -0.37, 30.22], [-4.97, -9.83, 28.34], [-4.4, -1.05, 27.74], [-6.9, -0.76, 26.99], [-3.72, -8.26, 25.29], [-4.6, -10.41, 24.91], [-4.71, -0.58, 23.38], [-5.74, -8.69, 20.6], [-4.25, -1.21, 21.04], [-3.25, -10.59, 20.57], [-6.76, -4.13, 31.47], [1.74, -6.35, 30.56], [-4.88, -6.74, 30.22], [1.16, -5.58, 28.34], [-4.4, -7.42, 27.74], [-6.9, -7.13, 26.99], [-7.05, -3.44, 24.73], [1.81, -6.73, 24.68], [-4.95, -6.67, 23.91], [-7.37, -5.05, 23.0], [-4.05, -7.25, 21.74], [1.57, -6.19, 20.42], [2.43, -10.5, 31.47], [-1.33, -2.1, 30.56], [-7.95, -2.49, 30.22], [-1.9, -1.33, 28.34], [-7.47, -3.17, 27.74], [-0.78, -2.88, 26.99], [2.17, -10.37, 25.36], [-1.24, -2.06, 24.67], [-8.19, -1.68, 23.51], [-1.82, -0.99, 20.61], [-7.59, -1.98, 21.13], [-0.09, -3.56, 20.5], [-0.63, -6.26, 31.47], [-1.33, -8.48, 30.56], [1.25, -8.86, 30.22], [-1.9, -7.7, 28.34], [1.73, -9.54, 27.74], [-0.78, -9.25, 26.99], [-0.73, -5.89, 25.47], [-1.4, -8.74, 24.68], [1.01, -8.88, 23.91], [-1.86, -7.72, 22.58], [1.49, -9.48, 21.72], [-0.4, -8.69, 20.46], [-3.7, -2.01, 31.47], [-4.39, -4.23, 30.56], [-1.82, -4.61, 30.22], [-4.97, -3.46, 28.34], [-1.34, -5.29, 27.74], [-3.84, -5.01, 26.99], [-3.71, -2.05, 24.88], [-4.14, -4.49, 24.66], [-1.78, -4.34, 23.97], [-5.55, -3.32, 20.62], [-0.36, -5.98, 22.94], [-3.05, -5.41, 20.47]], "largest_force_eV_per_A": 0.043}, "notes_on_the_results": {"warnings": ["The joined cell has rearranged, moving an atom of Se in CuSe₂ by 2.2 Å, and another search could end elsewhere.", "The crystals have begun to react or mix, and the values include that. These atoms have lost at least half of their shortest bonds to their own crystal, and are bonded to the other: 6 Se of CuSe₂ (from Cu to Ti).", "In the joined cell, through much of the slab of CuSe₂, some distances between neighbours have changed by about 0.5 Å beyond any strain, so it may no longer have the structure that is named."]}, "run_times": ["structure search with the learned potential PET-MAD and D3 (156 atoms): 289 s on 16 vCPUs (AMD EPYC).", "r²SCAN+rVV10 relaxation of a slab in our DFT code, 3 runs (60 to 156 atoms): 81 to 446 s each on 16 vCPUs (Intel Xeon).", "r²SCAN+rVV10 single point of a slab in our DFT code (156 atoms): 399 s on 60 vCPUs (Intel Xeon).", "r²SCAN+rVV10 single point of a slab in our DFT code, 2 runs (60 to 96 atoms): 204 to 228 s each on 16 vCPUs (Intel Xeon)."]}